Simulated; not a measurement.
{"formula": "ZrCoC", "space_group": "P-62m", "property": "electric field gradients and quadrupole couplings", "method": {"name": "r²SCAN", "program": "dft", "known_error": "In our tests on 74 crystals, none a known magnet or with a U, 83 quadrupole couplings lay typically 10% from the measured ones, but small ones can be far off, and in four salts with nearly degenerate d orbitals Fe's Mössbauer splittings were mostly 1.6 to 3 times too large."}, "notes": ["The gradients are for atoms at rest. Vzz is the tensor's principal value of largest size. A coupling is the size of eQVzz/h, for the isotope's tabulated quadrupole moment Q (Stone, IAEA, INDC(NDS)-0833, 2021). A site's number counts its element's sites in the structure's order.", "The gradients are those of the magnetic state, whose order, uneven filling of the orbitals or slight distortion can give a site a gradient or an asymmetry that the structure's symmetry forbids. Where it makes a site's atoms differ, the largest is given. An NQR line leaves out the hyperfine field of that order, which would split it.", "The remaining notes are on the crystal's structure and ground state.", "r²SCAN can give a metal moments that are too large, or that the real one lacks, and can choose the wrong order."], "caution": "Some of these results are doubtful; see the notes after them.", "values": {"sites": {"Zr": {"Vzz_1e21_V_per_m2": -1.38, "asymmetry": 0.72, "isotope": "91Zr", "quadrupole_coupling_size_MHz": 5.89, "highest_NQR_line_MHz": 1.63}, "Co": {"Vzz_1e21_V_per_m2": 0.26, "asymmetry": 0.98, "isotope": "59Co", "quadrupole_coupling_size_MHz": 2.63, "highest_NQR_line_MHz": 0.506}, "C1": {"Vzz_1e21_V_per_m2": 0.21, "asymmetry": 0.0}, "C2": {"Vzz_1e21_V_per_m2": -1.85, "asymmetry": 0.0}}}, "structure": {"cell": {"a": 6.023, "c": 3.272}, "sites": [["Zr", "3f", 0.4068, 0, 0], ["Co", "3g", 0.7611, 0, 0.5], ["C", "1a", 0, 0, 0], ["C", "2d", "1/3", "2/3", 0.5]], "relaxed_in": "r²SCAN", "starting_structure": "a guess, made by putting other elements into a known structure and scaling its cell"}, "ground_state": {"method": "r²SCAN", "program": "dft", "energy_above_hull_meV_per_atom": 344, "magnetic_order": "antiferromagnetic"}, "notes_on_the_results": {"notes": ["At Co, a coarser mesh of k-points changes the gradient by 6%.", "By Löwdin's projections, Co's d orbitals hold 7.80 electrons, and dxy + dx²−y² − (dxz + dyz)/2 − dz² is −0.01, with z along the axis of Vzz. These counts move charge from anions to cations, so they compare only between sites with like neighbours, and to about 0.03 electron. A positive imbalance makes Vzz more positive, but uneven p orbitals, which aren't counted, often outweigh it.", "At Zr, C1 and C2, a coarser mesh of k-points may change the gradient by up to a quarter, or by 0.04 × 10²¹ V/m² where it is small.", "Where the asymmetry is near 1, Vzz's sign and axis say little."]}, "run_times": {"this_property": ["r²SCAN single point with electric field gradients, 2 runs (18 atoms, spin-polarised): 45 s (8×8×8 k-mesh) and 46 s (1,210 k-points) on 16 vCPUs.", "r²SCAN single point (18 atoms, 8×8×8 k-mesh, spin-polarised): 36 s on 16 vCPUs (AMD EPYC).", "Together these used 34 vCPU-minutes."]}}